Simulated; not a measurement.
{"formula": "CaGa2O4", "space_group": "P2_1/c", "property": "point defect", "of": {"defect": "Pm on Ca's site", "site": ["Ca", "4e", 0.4615, 0.236, 0.1468]}, "method": {"name": "HSE06 supercell at one k-point, with the atoms held where r²SCAN left them after a search in PBEsol, and corrected for its size, with the 4f electrons of Pm held in the core, as many as Pm³⁺ has", "program": "VASP 6.6.1, with our DFT code for the band gap and the permittivities, and pydefect 0.10.1 for the correction", "known_error": "This sort of defect wasn't checked systematically, but donors' levels deeper than 0.1 eV were 0.3 eV from measured ones on average, and anion vacancies' 0.5 eV; any level at which the 4f shell of Pm gains or loses an electron is missing, and so is any charge that needs one."}, "notes": ["Charges from +1 to −1 were calculated, in a supercell of 112 atoms whose images lie 11.9 Å apart. There, at one mean-value k-point, away from Γ, VASP relaxed eleven defect structures with PBEsol, and then, with r²SCAN, the best at each charge that the defect held. A relaxation stops, often at its first step in the second functional, once it is predicted to gain under 4 meV more in the first or 8 meV in the second, and that gain is counted. One that runs out of steps may have up to 50 meV left. The size correction (after Kumagai and Oba) uses a static permittivity of 9.2 to 11.5 by axis. Of two sites it is on the one that is lowest at a charge of +1, by 0.07 eV in PBEsol. Its other charges were started only there, and on another site its levels may differ.", "Only the nearest neighbours are listed, so longer bonds may be left out.", "The remaining notes are on the crystal's structure and ground state.", "The gap in r²SCAN is typically 20 to 30% too narrow, by our tests."], "caution": "Some of these results are doubtful; see the notes after them.", "structure": {"cell": {"a": 7.967, "b": 8.807, "c": 10.588, "beta": 94.86}, "sites": [["Ca", "4e", -0.0009, 0.2127, 0.1297], ["Ca", "4e", 0.4615, 0.236, 0.1468], ["Ga", "4e", 0.1749, 0.554, 0.1392], ["Ga", "4e", 0.2356, 0.059, 0.3698], ["Ga", "4e", 0.2898, 0.6096, 0.6177], ["Ga", "4e", 0.3011, 0.0951, 0.8907], ["O", "4e", 0.029, 0.5285, 0.825], ["O", "4e", 0.1362, 0.7426, 0.0702], ["O", "4e", 0.2085, 0.0703, 0.044], ["O", "4e", 0.2317, 0.2454, 0.2856], ["O", "4e", 0.2753, 0.0848, 0.5411], ["O", "4e", 0.2752, 0.587, 0.303], ["O", "4e", 0.3723, 0.5633, 0.7819], ["O", "4e", 0.4871, 0.6639, 0.5525]], "relaxed_in": "r²SCAN", "starting_structure": "a measured one from the Crystallography Open Database"}, "values": {"host_band_gap_eV": 4.88, "stable_charges": [1, 0], "transition_levels": [{"charges": "+1/0", "above_valence_band_eV": 4.83, "below_conduction_band_eV": 0.05, "kind": "shallow donor"}]}, "ground_state": {"method": "r²SCAN", "program": "our DFT code", "energy_above_hull_meV_per_atom": 1, "magnetic_order": "none"}, "notes_on_the_results": {"notes": ["VASP then ran HSE06 on two of the defect's structures and on the perfect cell, with the atoms held. Those are the states that were stable in r²SCAN or might become so, and the hybrid hasn't tested any other charge. The valence-band top is the perfect cell's highest level, moved by r²SCAN's step from its k-point to the true top, and the gap of 4.9 eV is HSE06's by our DFT code.", "As the Fermi level rises through the gap, the defect's charge goes from +1 to 0. (+1/0) is shallow: no deeper state of its electron was found, and a hydrogen-like model with a calculated band mass of 0.38 free-electron masses binds it by roughly 0.047 eV. No negative state was found to be stable in the gap.", "Counting from the valence-band top, the study from r²SCAN's energies, in the same gap, has (+1/0) shallow, about 0.047 eV from the conduction-band bottom by a hydrogen-like model.", "At a charge of +1, it has 7 O at 2.30 to 2.76 Å, where Ca had 6 O at 2.27 to 2.65 Å.", "In HSE06 some of the charge is in a band at a charge of 0, so that state is left out.", "The 4f electrons of Pm are held in the core, so any band edge, level or trapping that they would bring is left out. At a charge of −1 the extra electrons spread widely from each of the search's usual starting structures that settled in PBEsol, whose conduction band lies too low. So four distorted starting structures were relaxed again at a k-point where that band lies 0.54 eV higher. None gave a settled structure with those electrons localised in the gap. A DX centre isn't ruled out.", "These further numbers aren't settled. A state at a charge of 0 isn't counted, since some of the charge is in a band. If it is counted, then by HSE06's own states, at +1 and 0, (+1/0) lies 0.29 eV inside the conduction band. The energy of so spread an electron depends on the cell. At its one k-point, the perfect crystal's lowest empty level lies 0.51 eV above the conduction-band bottom, and the electron gains up to 0.09 eV by exchange with itself.", "A shallow level's depth isn't the hybrid's own, since the model takes its mass and permittivity from the study in r²SCAN. HSE06 often makes so wide a gap too narrow, by a few tenths of an eV or, in the widest, by over 2 eV, so levels may lie further from one edge or both than is given, and one just inside the true gap may be missed.", "Another form of this crystal is 3 meV per atom lower, so this one may be unstable to a distortion that this supercell can't hold."]}, "run_times": {"this_property": ["Our DFT code, r²SCAN single point (56 atoms, 18 k-points): 14 s on 16 vCPUs (AMD EPYC).", "Our DFT code, HSE06 single point (56 atoms, 8 k-points): 2.6 min on 32 vCPUs (AMD EPYC).", "Our DFT code, r²SCAN single point with band energies (56 atoms, 36 k-points, bands at 4 k-points): 22 s on 16 vCPUs (AMD EPYC).", "Our DFT code, r²SCAN DFPT Γ-point phonons, permittivity and Born charges with their ground state (56 atoms, 18 k-points, further k-points of its own for the field's response): 12 min on 16 vCPUs (AMD EPYC).", "pydefect, finite-size charge corrections, 11 runs: 2 to 4 s each on 4 vCPUs (AMD EPYC), summing to 27 s.", "Its runs, timed or not, include those on the perfect crystal, and the semilocal search for the defect's structures."]}}